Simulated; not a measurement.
{"formula": "Sc3Zr13", "space_group": "Amm2", "property": "Bader charges", "method": {"name": "r²SCAN, with Bader's analysis of the density", "program": "our DFT code", "known_error": "In our tests on over 100 crystals, our DFT code's and VASP's mean charges of an element differed by 0.01 e in the median, and by about 0.3 e at most, in perchlorates, where our DFT code's match a calculation with all the electrons."}, "notes": ["Sites are numbered by element in the order of the structure's list, and are given only where an element's atoms differ by 0.05 e or more.", "A Bader charge is not an oxidation state: in a salt it's usually smaller, and in an alloy it also counts how the atoms share the space.", "Our own script averages the atoms' charges, and gives any maximum of the density on a bond between two like atoms of a non-metal or metalloid to those atoms.", "Electrons between the atoms, as in an electride, count as an atom's unless the density has a maximum there."], "values": {"mean_charges_e": {"Sc": 1.11, "Zr": -0.26}, "charges_of_unlike_sites_e": {"Zr1": -0.17, "Zr2": -0.38, "Zr3": -0.64, "Zr4": -0.01, "Zr5": -0.31, "Zr6": -0.33, "Zr7": -0.21}, "mean_basin_volumes_Å3": {"Sc": 14.3, "Zr": 25.7}}, "structure": {"cell": {"a": 6.509, "b": 10.275, "c": 11.289}, "sites": [["Sc", "2a", 0, 0, 0], ["Sc", "4c", 0.2496, 0, 0.2488], ["Zr", "2a", 0, 0, 0.5011], ["Zr", "2b", 0.5, 0, 0.5015], ["Zr", "2b", 0.5, 0, 0.9974], ["Zr", "4c", 0.2502, 0, 0.7509], ["Zr", "4d", 0, 0.2503, 0.334], ["Zr", "4e", 0.5, 0.2492, 0.3348], ["Zr", "8f", 0.2516, 0.2492, 0.5834]], "relaxed_in": "r²SCAN", "starting_structure": "a calculated one from the Alexandria database"}, "ground_state": {"method": "r²SCAN", "program": "our DFT code", "energy_above_hull_meV_per_atom": 21, "magnetic_order": "none"}, "run_times": {"this_property": ["Our DFT code, r²SCAN single point with Bader charges (16 atoms, 250 k-points): 43 s on 16 vCPUs (AMD EPYC)."]}}